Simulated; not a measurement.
{"formula": "ScOCl", "space_group": "Pmmn", "property": "point defect", "of": {"defect": "Mg on Sc's site"}, "method": {"name": "r²SCAN+rVV10 supercell at one k-point, searched from several starting structures in PBEsol, relaxed in VASP, given its energies by single points in our DFT code, corrected for its size, and set against HSE06's band edges", "program": "VASP 6.6.1 for the supercells' structures, with our DFT code for their energies, our DFT code for the band edges and the permittivity, and pydefect 0.10.1 for the correction", "known_error": "Twenty-four acceptors' levels were 0.26 eV from measured ones on average, and mostly too deep, and localised holes were up to 0.8 eV too deep; formation energies were 0.5 eV off for Schottky and Frenkel pairs, nearly all in halides, and a like calculation of neutral oxygen vacancies was 0.8 eV off. All those tests but the oxygen vacancies' had VASP's energies for the supercells, and not our DFT code's. The cells weren't relaxed again in our DFT code, which would usually change the energies only slightly. A capture's relaxation and emission peak are more sensitive to that."}, "notes": ["Charges from +3 to −1 were calculated, in a supercell of 48 atoms whose images lie 10.5 Å apart. There, at one mean-value k-point, away from Γ, VASP relaxed 18 defect structures with PBEsol, and then, with r²SCAN+rVV10, the best at each charge that the defect held. A relaxation stops, often at its first step in the second functional, once it is predicted to gain under 4 meV more in the first or 8 meV in the second, and that gain is counted. One that runs out of steps may have up to 50 meV left. The size correction (after Kumagai and Oba) uses a static permittivity of 4.5 to 12.5 by axis.", "The remaining notes are on the crystal's structure and ground state.", "The gap in r²SCAN+rVV10 is typically 20 to 30% too narrow, by our tests."], "caution": "Some of these results are doubtful; see the notes after them.", "structure": {"origin_choice": 2, "cell": {"a": 3.46, "b": 3.941, "c": 8.097}, "sites": [["Sc", "2a", 0.25, 0.25, 0.1162], ["O", "2b", 0.25, 0.75, 0.0384], ["Cl", "2b", 0.25, 0.75, 0.6606]], "relaxed_in": "r²SCAN+rVV10", "starting_structure": "a calculated one from the Materials Cloud three-dimensional crystals database, as copied in the data set Massive Atomic Diversity"}, "values": {"host_band_gap_eV": 6.0, "stable_charges": [0, -1], "further_charges_may_be_stable": true, "transition_levels": [{"charges": "0/-1", "above_valence_band_eV": 1.29, "below_conduction_band_eV": 4.71, "kind": "hole localised at the defect"}], "formation_energy_with_fermi_level_at_valence_band_top_eV": {"+3": null, "+2": null, "+1": null, "0": 2.03, "-1": 3.33}, "formation_energy_with_fermi_level_in_mid_gap_eV": 0.33, "growth_for_these_energies": {"favours_the_defect": "most", "chemical_potentials_from_elements_at_0_K_eV": {"Mg": -4.29, "Sc": -6.77}, "in_equilibrium_with": ["Cl₂ gas at 1000 K and 1 bar", "solid Sc₂O₃ from the Materials Project", "solid MgCl₂ from the Materials Project"]}, "unpaired_electrons": {"0": 1, "-1": 0}, "capture_of_a_carrier": {"charge_before": 0, "captures": "electron", "zero_phonon_line_eV": 4.71, "relaxation_energy_eV": 1.03, "mean_phonon_energy_meV": 35, "huang_rhys_factor": 29.3, "classical_barrier_to_nonradiative_capture_eV": 3.28, "emission_peak_if_radiative_eV": 3.68, "emission_width_at_300_K_eV": 0.58}}, "ground_state": {"method": "r²SCAN+rVV10", "program": "our DFT code", "energy_above_hull_meV_per_atom": 18, "magnetic_order": "none"}, "notes_on_the_results": {"notes": ["Aligned by the mean electrostatic potential, HSE06's valence-band top lies 0.55 eV below r²SCAN+rVV10's, and its conduction-band bottom 0.63 eV above r²SCAN+rVV10's, whose gap is 4.81 eV with the supercell's settings. Unless it is said below, a deep level stays put while those edges move, so its depth changes by that edge's shift.", "The formation energies and levels are from single points in our DFT code with r²SCAN+rVV10, at the same k-point, on the structures that VASP relaxed: the perfect cell's and the defect's at charges of +3, +2, +1 and −1, and also as the trapped hole distorts it. The elements' energies are our DFT code's too, as the chemical potentials are. The structures, the spins, the orbitals that decide which states count and the relaxation that follows a capture are VASP's. So are r²SCAN's own gap and band edges above, and the energy by which the perfect crystal traps a carrier, which therefore compares only roughly with the energies here.", "At the level (0/−1) the hole is localised on a single Cl (one with 1 Mg and 1 Sc neighbours). Its energy is taken from the orbital that it empties, in the distorted cell with that orbital filled, since r²SCAN would spread it out, and moves with the valence-band top from r²SCAN to HSE06. It isn't known whether the defect can turn positive, since no starting structure put a second hole into the first one's distortion.", "At a charge of −1, it has 4 O at 2.07 to 2.19 Å and 2 Cl at 2.46 Å, where Sc had 4 O at 2.07 to 2.14 Å and 2 Cl at 2.50 Å. At a charge of 0 the defect has the localised hole. 88% of its orbital is on one Cl. The Cl's bond to Sc, of 2.45 Å, lengthens by 0.34 Å, and its bond to Mg, of 2.46 Å, lengthens by 0.40 Å. The angle between those two bonds closes from 88° to 80°.", "At a charge of +1 it or the atoms near it can rearrange, but the best such structure that was found didn't come out stable: it has 3 O at 1.96 to 2.25 Å and 2 Cl at 2.30 to 2.40 Å, where Sc had 4 O at 2.07 to 2.14 Å and 2 Cl at 2.50 Å (of which 1 O is now 2.67 Å away), and lies 0.5 Å off the site, and one O atom has moved 1.2 Å off its site, and two O have formed a bond of 1.52 Å.", "At a charge of 0 the defect can capture an electron from the conduction-band bottom, which frees 4.71 eV. The atoms then move, by 3.0 amu^½ Å in mass-weighted distance, and give 1.03 eV to phonons, so the emission peaks at 3.68 eV. Of that relaxation, 0.34 eV is the correction for the cell's size, mostly for the ions' polarisation beyond it. The motion and its forces are only those within the cell. By the forces that set off that motion, the phonons' mean energy is 35 meV, and so the Huang–Rhys factor is 29. That makes the band 0.45 eV wide at half its height in the cold, and 0.58 eV at 300 K. The two states' parabolas cross 3.3 eV up, which is the classical barrier to capture without light. Any error in HSE06's gap passes into these energies. Stiff modes rule the phonons' mean energy, so the Huang–Rhys factor is a lower bound. The electron is taken from its band's edge, though by this method it first traps itself in this crystal, by 0.48 eV, which would lower the zero-phonon line by as much. In our tests in GaN, this method's emission peaks were 0.15 to 0.9 eV too low.", "Where this defect's charge is +3, +2 or +1, an atom has left its site, or a carrier lies some way off, so the defect has no clear centre. The size correction's point charge is then put at whichever of several places, among the defect's parts, makes the correction largest. One point charge describes so extended a defect only roughly, so those energies and their levels are less sure.", "By this method a hole also traps itself in the perfect crystal, by 0.78 eV, so no more than the rest of its depth binds it to the defect.", "Cl₂ and O₂ are taken as no richer than at 1000 K and 1 bar, and all else is at 0 K. With the Fermi level less than 2.67 eV below the conduction-band bottom its energy is below zero, so it would form until it had pushed the Fermi level back.", "The size correction reaches 1.9 eV, so the energy at a charge of +3 is less sure. Only the nearest neighbours are listed, so longer bonds may be left out. HSE06 often makes so wide a gap too narrow, by a few tenths of an eV or, in the widest, by over 2 eV, so levels may lie further from one edge or both than is given, and one just inside the true gap may be missed. The edges' error also passes into the formation energies of charged states, and of those with a shallow or localised carrier.", "With two or more holes, this defect may have a lower structure than the search found, since two O atoms can then bond, and not every pair was tried. So the values that this is likeliest to change aren't given, and the others are for the structures that were found.", "The remaining notes are on the crystal's structure and ground state.", "The crystal lies 18 meV per atom above another structure of this formula, one built by analogy with a form of YOCl, in space group R-3m."]}, "run_times": {"this_property": ["Our DFT code, r²SCAN single point, 2 runs (6 atoms): 5 s (80 k-points) and 8 s (336 k-points) on 4 vCPUs (AMD EPYC).", "Our DFT code, r²SCAN single point with band energies, 2 runs (6 atoms, 80 k-points): 5 s (bands at 4 k-points) and 9 s (bands at 127 k-points) on 4 vCPUs (AMD EPYC).", "Our DFT code, HSE06 single point with band energies (6 atoms, 64 k-points, bands at 3 k-points): 24 s on 16 vCPUs (Intel Xeon).", "Our DFT code, r²SCAN single point with band energies (6 atoms, 216 k-points, bands at 4 k-points): 6 s on 4 vCPUs (Intel Xeon).", "Our DFT code, r²SCAN DFPT Γ-point phonons, permittivity and Born charges with their ground state (6 atoms, 80 k-points, further k-points of its own for the field's response): 29 s on 4 vCPUs (Intel Xeon).", "pydefect, finite-size charge corrections, 28 runs: 2 to 3 s each on 4 vCPUs (AMD EPYC), summing to 60 s.", "Our DFT code, r²SCAN+rVV10 single point, 6 runs (48 atoms, 1 k-point): from 27 s (charged cell) to 59 s (spin-polarised, charged cell) on 4 vCPUs (Intel Xeon), summing to 3.8 min.", "Our DFT code, r²SCAN+rVV10 single point with band energies, 2 runs (6 atoms, 216 k-points): 10 s (bands at 4 k-points) and 13 s (bands at 18 k-points) on 4 vCPUs (Intel Xeon).", "Its runs, timed or not, include those on the perfect crystal, and any on an element, but not those behind its hull of competing phases."]}}